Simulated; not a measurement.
{"series": "recombinative desorption, as the reaction changes (crystal: AlN; face: (0001); cover of the other sites: H; site: two neighbouring top atoms)", "what_changes": "the reaction", "about": "These values are gathered from the members' own records, and the series may have further members that aren't given here. A pair of members is compared in the methods that have both. The methods disagree on it if two put it in opposite orders, each by more than any stated margin, and it's otherwise too close to tell if one is within that margin. Signs are counted likewise. A percentage is null where the mean size is within the margin. Agreement between methods doesn't show that they're right.", "quantities": [{"quantity": "the largest rise on the whole way from the reactants to the products, any desorption included, in eV", "methods_and_checks": ["Plane-wave PAW DFT on slabs in the DFT code, with no zero-point terms. A learned potential proposed the structures, r²SCAN+rVV10 converged them, and any other method is a single point on those. This sort of step missed our check against measurements. Against 6 measured barriers to the desorption of H₂ from Si, Ge and diamond, and of HCl and HBr from Ge, with zero-point terms added and the lowest of our mechanisms for each, r²SCAN+rVV10 was off by 0.33 eV on average (15% of their mean size), and too high in 4. On the same structures the error was 0.34 eV (15%) in HSE06-D3(BJ), 0.43 eV (19%) in rev-vdW-DF2, 0.49 eV (21%) in RPBE. Of 8 differences over 0.3 eV between those cases, r²SCAN+rVV10 had the right sign in 8, and was off by 0.63 eV (39%) on average. Most of the references rest on desorption peaks with an assumed prefactor, and are uncertain by about 15%. The largest misses, on diamond, are each for one mechanism. RPBE has no dispersion term, so can put a state that dispersion binds, as it does a large adsorbed molecule, far too high. The methods' agreement is therefore also counted without it."], "members": [{"member": "Cl* + H* → HCl(g), at two neighbouring top atoms (Al–Cl and Al–H), with one top atom in four uncovered", "note": "No path was found."}, {"member": "C₂H₅* + H* → C₂H₆(g), at two neighbouring top atoms (Al–C₂H₅ and Al–H), with one top atom in four uncovered", "r²SCAN+rVV10": 2.77, "HSE06-D3(BJ)": 2.96, "rev-vdW-DF2": 2.52, "RPBE": 2.32, "ωB97M-V": 3.16}, {"member": "OH* + H* → H₂O(g), at two neighbouring top atoms (Al–OH and Al–H), with one top atom in four uncovered", "note": "Its own record lists a doubt.", "r²SCAN+rVV10": 4.4, "HSE06-D3(BJ)": 4.39, "rev-vdW-DF2": 4.07, "RPBE": 3.53, "ωB97M-V": 4.7}, {"member": "SiH₃* + H* → SiH₄(g), at two neighbouring top atoms (Al–SiH₃ and Al–H), with one top atom in four uncovered", "note": "No path was found."}], "agreement": {"margin": 0.03, "all methods but RPBE": {"on_each_member's_sign": {"agree": 2, "disagree": 0}, "on_each_pair's_order": {"agree": 1, "disagree": 0}}, "all methods": {"on_each_member's_sign": {"agree": 2, "disagree": 0}, "on_each_pair's_order": {"agree": 1, "disagree": 0}}, "HSE06-D3(BJ) against r²SCAN+rVV10": {"on_each_member's_sign": {"agree": 2, "disagree": 0}, "on_each_pair's_order": {"agree": 1, "disagree": 0}, "mean_difference": 0.09, "mean_absolute_difference_as_percent_of_the_mean_size": 2.8, "mean_absolute_difference_in_changes_between_members_as_percent_of_their_mean_size": 12.3}, "rev-vdW-DF2 against r²SCAN+rVV10": {"on_each_member's_sign": {"agree": 2, "disagree": 0}, "on_each_pair's_order": {"agree": 1, "disagree": 0}, "mean_difference": -0.29, "mean_absolute_difference_as_percent_of_the_mean_size": 8.1, "mean_absolute_difference_in_changes_between_members_as_percent_of_their_mean_size": 4.9}, "ωB97M-V against r²SCAN+rVV10": {"on_each_member's_sign": {"agree": 2, "disagree": 0}, "on_each_pair's_order": {"agree": 1, "disagree": 0}, "mean_difference": 0.345, "mean_absolute_difference_as_percent_of_the_mean_size": 9.6, "mean_absolute_difference_in_changes_between_members_as_percent_of_their_mean_size": 5.5}, "RPBE against r²SCAN+rVV10": {"on_each_member's_sign": {"agree": 2, "disagree": 0}, "on_each_pair's_order": {"agree": 1, "disagree": 0}, "mean_difference": -0.66, "mean_absolute_difference_as_percent_of_the_mean_size": 18.4, "mean_absolute_difference_in_changes_between_members_as_percent_of_their_mean_size": 25.8}}}, {"quantity": "the reaction energy, in eV", "methods_and_checks": ["Plane-wave PAW DFT on slabs in the DFT code, with no zero-point terms. A learned potential proposed the structures, r²SCAN+rVV10 converged them, and any other method is a single point on those. This sort of step missed our check against measurements. Against 6 measured barriers to the desorption of H₂ from Si, Ge and diamond, and of HCl and HBr from Ge, with zero-point terms added and the lowest of our mechanisms for each, r²SCAN+rVV10 was off by 0.33 eV on average (15% of their mean size), and too high in 4. On the same structures the error was 0.34 eV (15%) in HSE06-D3(BJ), 0.43 eV (19%) in rev-vdW-DF2, 0.49 eV (21%) in RPBE. Of 8 differences over 0.3 eV between those cases, r²SCAN+rVV10 had the right sign in 8, and was off by 0.63 eV (39%) on average. Most of the references rest on desorption peaks with an assumed prefactor, and are uncertain by about 15%. The largest misses, on diamond, are each for one mechanism. RPBE has no dispersion term, so can put a state that dispersion binds, as it does a large adsorbed molecule, far too high. The methods' agreement is therefore also counted without it."], "members": [{"member": "Cl* + H* → HCl(g), at two neighbouring top atoms (Al–Cl and Al–H), with one top atom in four uncovered", "r²SCAN+rVV10": 4.25, "HSE06-D3(BJ)": 4.39, "rev-vdW-DF2": 3.96, "RPBE": 3.47, "ωB97M-V": 4.6}, {"member": "C₂H₅* + H* → C₂H₆(g), at two neighbouring top atoms (Al–C₂H₅ and Al–H), with one top atom in four uncovered", "r²SCAN+rVV10": 2.77, "HSE06-D3(BJ)": 2.96, "rev-vdW-DF2": 2.49, "RPBE": 1.64, "ωB97M-V": 3.16}, {"member": "OH* + H* → H₂O(g), at two neighbouring top atoms (Al–OH and Al–H), with one top atom in four uncovered", "note": "Its own record lists a doubt.", "r²SCAN+rVV10": 4.4, "HSE06-D3(BJ)": 4.39, "rev-vdW-DF2": 4.07, "RPBE": 3.53, "ωB97M-V": 4.7}, {"member": "SiH₃* + H* → SiH₄(g), at two neighbouring top atoms (Al–SiH₃ and Al–H), with one top atom in four uncovered", "r²SCAN+rVV10": 3.03, "HSE06-D3(BJ)": 3.37, "rev-vdW-DF2": 2.85, "RPBE": 2.24, "ωB97M-V": 3.38}], "agreement": {"margin": 0.03, "all methods but RPBE": {"on_each_member's_sign": {"agree": 4, "disagree": 0}, "on_each_pair's_order": {"agree": 5, "disagree": 0, "too_close_to_tell": 1}}, "all methods": {"on_each_member's_sign": {"agree": 4, "disagree": 0}, "on_each_pair's_order": {"agree": 5, "disagree": 0, "too_close_to_tell": 1}}, "HSE06-D3(BJ) against r²SCAN+rVV10": {"on_each_member's_sign": {"agree": 4, "disagree": 0}, "on_each_pair's_order": {"agree": 5, "disagree": 0, "too_close_to_tell": 1}, "mean_difference": 0.165, "mean_absolute_difference_as_percent_of_the_mean_size": 4.7, "mean_absolute_difference_in_changes_between_members_as_percent_of_their_mean_size": 18.0}, "rev-vdW-DF2 against r²SCAN+rVV10": {"on_each_member's_sign": {"agree": 4, "disagree": 0}, "on_each_pair's_order": {"agree": 6, "disagree": 0}, "mean_difference": -0.27, "mean_absolute_difference_as_percent_of_the_mean_size": 7.5, "mean_absolute_difference_in_changes_between_members_as_percent_of_their_mean_size": 7.5}, "ωB97M-V against r²SCAN+rVV10": {"on_each_member's_sign": {"agree": 4, "disagree": 0}, "on_each_pair's_order": {"agree": 6, "disagree": 0}, "mean_difference": 0.347, "mean_absolute_difference_as_percent_of_the_mean_size": 9.6, "mean_absolute_difference_in_changes_between_members_as_percent_of_their_mean_size": 4.4}, "RPBE against r²SCAN+rVV10": {"on_each_member's_sign": {"agree": 4, "disagree": 0}, "on_each_pair's_order": {"agree": 6, "disagree": 0}, "mean_difference": -0.893, "mean_absolute_difference_as_percent_of_the_mean_size": 24.7, "mean_absolute_difference_in_changes_between_members_as_percent_of_their_mean_size": 18.5}}}]}